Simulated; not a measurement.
{"property": "XPS core-level shifts at a defect", "host": "4H-SiC", "formula": "SiC", "space_group": "P6_3mc", "defect": "P on a site of Si next to a vacancy of C", "symbol": "P_Si–v_C(-1)", "charge": -1, "series": ["Core-level shifts of P in 4H-SiC", "Core-level shifts of the host's atoms around a guest on a site of Si next to a vacancy of C in 4H-SiC"], "method": "Every value is calculated by DFT, and not measured, in the plane-wave PAW program VASP 6.6.1. The cell has 160 sites, on a lattice from r²SCAN in our DFT code, with one mean-value k-point, a cutoff of 410 eV and the PAW files C, P_GW and Si_GW. The start is the lowest state of this charge in an earlier search of many sites, shapes and spins, in r²SCAN and HSE06. Its relaxation is in the meta-GGA r²SCAN, as a closed shell. That state's bonds, charges and core levels are used to choose at most three atoms, within 5.5 Å of the defect. On that structure, r²SCAN, the screened hybrid HSE06 and the GGA PBEsol give each one's binding energy as the difference of two total energies (ΔSCF), without and with a whole core hole. Its electron leaves the cell, the valence electrons relax, and the atoms and the other core electrons are held. The hole has no spin, and there is no spin–orbit coupling. Such an energy holds a constant of the PAW file, so only its shift is given, from a reference in the same supercell. Our own code aligns each cell with the perfect one by its far atoms' core levels, and takes out the potential of a charged defect's images, as Kumagai and Oba's point charges (Phys. Rev. B 89, 195205) in the crystal's calculated static permittivity. Bader charges are from critic2, with the smooth valence density summed in the whole density's basins, so they can differ from all-electron ones. The warm-ups start from neutral atoms' density, which in a charged cell draws a harmless warning from VASP's mixer (BRMIX).", "definitions": "A positive shift is to a higher binding energy. It's that between two peaks of one sample, with one Fermi level, in the limit of few defects. A defect that moves the Fermi level also moves all the peaks together, which isn't counted. A charged defect's own potential is counted, with no screening by free carriers or by a nearby defect of the other sign. The initial-state part is from the Kohn–Sham core level in the ground state, and the screening part is the rest, which is negative where the electrons screen the hole better than at the reference. The final state is the one that an SCF with a closed shell reached, and there are no satellites, widths or intensities. Few atoms lie beside a dilute defect, so a shift doesn't show that its peak could be seen. A small v is a vacancy.", "lab_check": "This method missed its lab check, whose mark was a mean miss of 25%. On 36 shifts of a host's atom with one or two known bonds changed, r²SCAN's mean miss was 0.63 eV, or 56% of the measured shifts' mean size (59% in HSE06 and 52% in PBEsol). Of the 34 that were measured at 0.3 eV or more, it gave 33 the right sign and 1 almost no shift, but it gave the smaller shift of Si–H in silicon the wrong sign. All are lines of O, C, Si, Ge or As, so no metal's line was checked, and none was measured at a lone defect in a bulk crystal. They are of the same bond at a surface, at an interface or in a film, where its strain, screening and charge differ. Our shift was too large in 13 of the 14 where our defect was charged (mostly O–H), and too small in 15 of the 22 where it was neutral. On 6 shifts between two forms of a guest, mostly in heavily doped or implanted samples, r²SCAN's mean miss was 2.55 eV (89%), with every sign right. Most of that miss is from two shifts in SiO₂ between forms of opposite charge, which it made about 2.5 times too large.", "known_error": "In our tests in r²SCAN, a cell about twice as large moved 35 shifts at 16 charged defects by a mean 0.02 eV (1.5% of their mean size) and at most 0.08, and 12 shifts at 6 neutral ones by a mean 0.04 eV (6%) and at most 0.15, at a deep defect in silicon. A cutoff of 600 eV with harder PAW files for the light elements moved 20 shifts by a mean 0.01 eV (0.7%). Like atoms' core levels in the perfect cells differ by up to 0.04 eV, and mostly by under 0.01, so a shift of under 0.1 eV means little. Searching 61 defects again, with three times the random moves, found a lower state at 7 of their 183 stable charges (4%).", "notes": ["Any electrons in the empty site are counted in its neighbours' Bader charges, and can be shared out unevenly among like atoms, so only their sum is reliable.", "In our tests on a few gas molecules, the frozen core of this PAW file for P made P 2p shifts about 8% larger than all-electron ΔSCF's in PySCF.", "In our tests on a few gas molecules, the frozen core of this PAW file for Si made Si 2p shifts about 10% larger than all-electron ΔSCF's in PySCF with bonds to F or Cl, and about 20% with bonds to O."], "lines": [{"line": "P 2p", "atom": "P1", "which": "the defect's own P", "neighbours_in_r²SCAN": "3 C at 1.86 to 1.88 Å", "Bader_charge_in_r²SCAN_e": 1.16, "against": "the line of P_Si(+1) in the same crystal", "shift_eV": {"r²SCAN": -2.54, "HSE06": -2.56, "PBEsol": -2.36}, "agreement_between_methods": "The three methods agree on the sign. They span 0.20 eV, or 8% of their mean size.", "parts_in_r²SCAN_eV": {"initial_state": -2.28, "screening": -0.26}, "alignment_and_images_included_in_r²SCAN_eV": -0.71, "reference_sites_in_r²SCAN": [{"neighbours": "4 C at 1.82 Å", "Bader_charge_e": 2.33}]}, {"line": "Si 2p", "atom": "Si2", "which": "the Si whose bonds the defect changes most, or one of several such, which is on or near a site of its own, 1.4 Å from the nearest part of the defect", "neighbours_in_r²SCAN": "3 C at 1.96 to 2.10 Å and 2 Si at 2.51 to 2.53 Å", "Bader_charge_in_r²SCAN_e": 1.85, "against": "the line of Si on the same kind of site in the perfect crystal", "shift_eV": {"r²SCAN": -0.8, "HSE06": -0.7, "PBEsol": -0.71}, "shift_from_the_mean_line_of_all_its_sites_eV": {"r²SCAN": -0.78, "HSE06": -0.68, "PBEsol": -0.69}, "agreement_between_methods": "The three methods agree on the sign. They span 0.10 eV, or 14% of their mean size.", "parts_in_r²SCAN_eV": {"initial_state": -0.29, "screening": -0.51}, "alignment_and_images_included_in_r²SCAN_eV": -0.37, "reference_sites_in_r²SCAN": [{"share": 0.5, "neighbours": "4 C at 1.88 to 1.89 Å", "Bader_charge_e": 2.74, "shift_from_the_mean_eV": -0.02}, {"is_this_atom's": true, "share": 0.5, "neighbours": "4 C at 1.89 to 1.90 Å", "Bader_charge_e": 2.73, "shift_from_the_mean_eV": 0.02}]}, {"line": "C 1s", "atom": "C7", "which": "the C whose bonds the defect changes most, or one of several such, which is on or near a site of its own, 1.9 Å from the nearest part of the defect", "neighbours_in_r²SCAN": "1 P at 1.88 Å and 3 Si at 1.89 to 1.91 Å", "Bader_charge_in_r²SCAN_e": -2.42, "against": "the line of C on the same kind of site in the perfect crystal", "shift_eV": {"r²SCAN": 0.18, "HSE06": 0.18, "PBEsol": 0.15}, "shift_from_the_mean_line_of_all_its_sites_eV": {"r²SCAN": 0.2, "HSE06": 0.21, "PBEsol": 0.18}, "agreement_between_methods": "The three methods agree on the sign. They span 0.03 eV, or 18% of their mean size.", "parts_in_r²SCAN_eV": {"initial_state": 0.33, "screening": -0.15}, "alignment_and_images_included_in_r²SCAN_eV": -0.36, "reference_sites_in_r²SCAN": [{"share": 0.5, "neighbours": "4 Si at 1.88 to 1.90 Å", "Bader_charge_e": -2.73, "shift_from_the_mean_eV": -0.03}, {"is_this_atom's": true, "share": 0.5, "neighbours": "4 Si at 1.89 Å", "Bader_charge_e": -2.73, "shift_from_the_mean_eV": 0.03}]}], "structure_in_r²SCAN": {"shape": "One P lies on a 4-fold site of Si, with 3 C at 1.86 to 1.88 Å. A 4-fold site of C is empty, 1.89 Å from the P. Of the host's other atoms, these have drawn together: Si–Si from 3.08 to 2.51 Å and Si–Si from 3.08 to 2.53 Å. The empty site of C is of kind 2 of 2, which has 4 Si at 1.89 Å in the perfect crystal. The site of Si that holds P is of kind 2 of 2, which has 4 C at 1.89 to 1.90 Å in the perfect crystal.", "largest_force_eV_per_Å": 0.02, "triplet_above_the_closed_shell_at_this_structure_and_k_point_eV": 1.11, "nearest_and_most_shifted_atoms": {"columns": "atom, x, y and z (Å from the defect's middle), Bader charge (e), and initial-state shift (eV; C 1s, P 2p and Si 2p) from its own site in the perfect crystal, or for one of the defect's own atoms from its reference", "rows": ["P1 0.023 0.889 0.327 +1.16 -2.28", "Si2 1.093 -1.679 0.068 +1.85 -0.29", "Si3 0.148 -0.972 -2.151 +1.76 -0.87", "Si4 -1.413 -1.869 0.387 +1.74 -0.91", "C5 1.498 1.835 -0.305 -2.47 +0.13", "C6 -0.029 0.945 2.200 -2.45 +0.16", "C7 -1.507 1.788 -0.290 -2.42 +0.33", "C8 -1.478 -0.043 -2.775 -2.67 -0.08", "C9 -3.001 -0.916 -0.303 -2.67 -0.11", "C10 2.960 -0.859 -0.346 -2.64 -0.48", "C11 1.451 -1.736 2.133 -2.63 -0.48", "Si12 3.031 0.888 0.295 +2.72 -0.40", "C13 1.462 -3.557 -0.360 -2.71 -0.60", "Si14 1.519 1.804 2.828 +2.74 -0.27", "Si15 -0.043 -0.881 2.818 +2.72 -0.45", "Si16 -3.054 0.859 0.319 +2.71 -0.23", "C17 -0.014 -2.721 -2.888 -2.74 -0.58", "C18 -1.590 -3.626 -0.329 -2.75 -0.58", "C19 1.566 0.028 -2.897 -2.75 -0.57", "C20 -1.597 -1.798 2.271 -2.75 -0.56", "Si21 -0.036 -4.466 0.284 +2.73 -0.52"]}, "references": {"P_Si(+1)": "One P lies on a 4-fold site of Si, with 4 C at 1.82 Å. The site of Si that holds P is of kind 1 of 2, which has 4 C at 1.88 to 1.89 Å in the perfect crystal."}, "primitive_cell_Å": ["3.0779 0.0000 0.0000", "-1.5390 2.6655 0.0000", "0.0000 0.0000 10.0772"], "supercell_matrix": [[0, 4, 0], [2, -1, -1], [-5, -2, 0]], "nearest_image_Å": 12.3}, "run_times": ["r²SCAN relaxation in VASP, with core levels and a triplet's single point, 2 runs (159 to 160 atoms): 224 to 279 s each on 16 vCPUs (AMD EPYC, Intel Xeon).", "r²SCAN relaxation of the perfect cell in VASP, with core levels and Bader charges (160 atoms): 369 s on 16 vCPUs (AMD EPYC).", "r²SCAN single point in VASP, and its Bader charges in critic2, 3 runs (159 to 160 atoms): 228 to 301 s each on 16 vCPUs (AMD EPYC).", "r²SCAN single points without a core hole and with each, in VASP, from a semilocal warm-up, 4 runs (159 to 160 atoms): 296 to 762 s each on 16 vCPUs (AMD EPYC).", "HSE06 single point without a core hole, in VASP, from a semilocal warm-up, 3 runs (159 to 160 atoms): 537 to 651 s each on 16 vCPUs (AMD EPYC).", "HSE06 single point with a core hole, in VASP, from a semilocal warm-up, 8 runs (159 to 160 atoms): 397 to 755 s each on 16 vCPUs (AMD EPYC).", "PBEsol single points without a core hole and with each, in VASP, from a semilocal warm-up, 4 runs (159 to 160 atoms): 174 to 372 s each on 16 vCPUs (AMD EPYC).", "PBEsol single point without a core hole, in VASP, from a semilocal warm-up (160 atoms): 72 s on 16 vCPUs (AMD EPYC)."]}